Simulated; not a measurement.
{"formula": "FeNi2PdPt", "space_group": "P2_1/m", "property": "relaxed structure and formation energy", "method": {"name": "r²SCAN", "program": "our DFT code", "known_error": "On magnetic metals in our tests, it missed measured formation enthalpies by 0.08 eV per atom and volumes by 2% on average. Its competing phases and elements may have used any of our builds. Put on one zero, their energies agreed within 0.13 meV per atom in nine of ten, but about one magnetic run in fifty ended in another state."}, "notes": ["A learned potential took the relaxation's first steps, and DFT finished it. No distortion of lower symmetry was looked for, except any that an order of spins or orbitals brings, so the crystal may be unstable against one.", "The values with spin–orbit coupling rest on a further run, with no atom moved and the spins started along c. All the others leave it out.", "The hull is built from a list of measured and predicted phases of these elements, in the same method. Most of those were relaxed by a learned potential and then loosely by DFT, which in a few left the potential's cell as it was.", "In our tests the cohesive energies of 22 transition metals missed by 0.4 eV per atom on average, and a compound carries its elements' errors in proportion.", "The states at the Fermi level are averaged over about 0.1 eV.", "A label such as Ni1 counts that element's sites, in the structure's order.", "Our list of phases has no other structure of this formula, so none was compared.", "r²SCAN puts the magnetic metals Cr, Fe and Co too low in energy beside many of their compounds, so one that has been made can seem unstable, most of all where that element is among its competing phases. In our tests, the formation energies of CoSb, Co₂P, Zr₂Co, HfCo₂, FeGe, FeSi and Cr₃Si lay about 0.1 to 0.2 eV per atom above measured ones, but those of Pt's alloys with Cr or Fe (CrPt₃, FePt, FePt₃ and Fe₃Pt) lay about as far below.", "r²SCAN can give a metal moments that are too large, or that the real one lacks, and can choose the wrong order."], "values": {"formation_energy_eV_per_atom": -0.102, "energy_above_hull_meV_per_atom": 100, "cohesive_energy_eV_per_atom": 4.85, "band_gap_eV": 0.0, "states_at_fermi_level_per_eV_per_atom": 0.86, "unenhanced_sommerfeld_coefficient_mJ_per_K2_per_mol_of_atoms": 2.02, "density_g_per_cm3": 12.26, "volume_Å3_per_atom": 12.86, "magnetic_order": "ferromagnetic", "kind_of_order_is_decided_in_this_method": true, "net_moment_μB_per_formula_unit": 5.47, "formation_energy_with_spin_orbit_eV_per_atom": -0.097, "band_gap_with_spin_orbit_eV": 0.0, "states_at_fermi_level_with_spin_orbit_per_eV_per_atom": 0.88, "dimensions_of_bonding": 3, "is_polar": false, "nearest_neighbours_Å": {"Fe–Ni": 2.41, "Ni–Ni": 2.51, "Fe–Pd": 2.54, "Ni–Pt": 2.55}, "neighbours": {"Fe": "7 Ni at 2.41 to 2.65 Å, 2 Pd at 2.54 and 2.69 Å and 3 Pt (2 at 2.58 and 1 at 3.01 Å) [anticuboctahedron]", "Ni1": "3 Fe (1 at 2.41 and 2 at 2.65 Å), 4 Ni (1 at 2.51, 2 at 2.53 and 1 at 2.57 Å), 2 Pt at 2.57 and 2.63 Å and 3 Pd (2 at 2.61 and 1 at 2.99 Å) [anticuboctahedron]", "Ni2": "6 Ni at 2.51 to 2.61 Å, 4 Fe (1 at 2.51, 1 at 2.55 and 2 at 2.56 Å), 1 Pt at 2.55 Å and 1 Pd at 2.56 Å [anticuboctahedron]", "Pd": "2 Fe at 2.54 and 2.69 Å, 4 Ni (1 at 2.56, 2 at 2.61 and 1 at 2.99 Å), 2 Pd at 2.72 Å and 4 Pt (2 at 2.72, 1 at 2.77 and 1 at 2.78 Å) [anticuboctahedron]", "Pt": "3 Ni (1 at 2.55, 1 at 2.57 and 1 at 2.63 Å), 3 Fe (2 at 2.58 and 1 at 3.01 Å), 4 Pd (2 at 2.72, 1 at 2.77 and 1 at 2.78 Å) and 2 Pt at 2.79 Å [anticuboctahedron]"}, "shortest_distances_of_other_pairs_Å": {"Fe–Fe": 3.59}, "lowest_mixture_of_other_formulas": [{"formula": "FeNi2Pt", "space_group": "P4/mmm", "share_of_atoms": 0.5, "formation_energy_eV_per_atom": -0.242, "structure_is_from": "Alexandria"}, {"formula": "FeNiPd4", "space_group": "Cmmm", "share_of_atoms": 0.3, "formation_energy_eV_per_atom": -0.137, "structure_is_by_analogy": true}, {"formula": "Ni3Pt", "space_group": "Pm-3m", "share_of_atoms": 0.1, "formation_energy_eV_per_atom": -0.09, "structure_is_from": "the Materials Project"}, {"formula": "FeNiPt2", "space_group": "P4/mmm", "share_of_atoms": 0.1, "formation_energy_eV_per_atom": -0.305, "structure_is_from": "the Materials Project"}], "energy_above_that_mixture_meV_per_atom": 100}, "structure": {"cell": {"a": 4.463, "b": 4.265, "c": 7.104, "beta": 107.99}, "sites": [["Fe", "2e", 0.237, 0.25, 0.3195], ["Ni", "2e", 0.4093, 0.25, 0.6765], ["Ni", "2e", 0.8293, 0.25, 0.497], ["Pd", "2e", 0.6184, 0.25, 0.1184], ["Pt", "2e", -0.0011, 0.25, 0.8736]], "relaxed_in": "r²SCAN", "before_relaxation": {"source": "a calculated one from the Alexandria database", "space_group": "P2_1/m", "cell": {"a": 4.501, "b": 4.288, "c": 7.17, "beta": 107.99}, "sites": [["Fe", "2e", 0.2389, 0.25, 0.3219], ["Ni", "2e", 0.412, 0.25, 0.6774], ["Ni", "2e", 0.8294, 0.25, 0.4992], ["Pd", "2e", 0.6189, 0.25, 0.118], ["Pt", "2e", 0.0005, 0.25, 0.8761]]}}, "repeats": [{"of": "relaxation and ground state", "report": ["VASP relaxed FeNi₂PdPt again in r²SCAN, from our DFT code's structure but with its own starting spins, with VASP's own PAW files and energies of the elements. Our DFT code's values are in brackets.", "It has space group P2_1/m, with a = 4.461 Å (4.463 Å), b = 4.261 Å (4.265 Å), c = 7.113 Å (7.104 Å), β = 107.96° (107.99°), and no atom shifted by more than 0.004 Å within the cell.", "Formation energy: −0.101 eV per atom (−0.102).", "Volume: 12.86 Å³ per atom (12.86).", "Gap: 0.00 eV (0.00).", "Net moment: 5.46 μB per formula unit (5.47).", "Largest site moment: 3.27 μB (3.27).", "Magnetism: ferromagnetic, with a net moment of 5.46 μB per formula unit (μ₀M = 0.989 T). The moments within atomic spheres, whose radii are about 0.4 of each atom's shortest bond and so grow with it, are Fe 3.27, Ni1 0.91, Ni2 0.90, Pd 0.31, Pt 0.35 μB.", "This is the lowest state found from 16 collinear starts. On the structure relaxed from parallel spins, rougher runs with fewer k-points give the states these energies in meV per Fe or Ni atom, by the share of Fe–Fe pairs that are opposed: parallel, 0; none at 3.59 Å, none at 4.36 Å, all at 4.86 Å and all at 6.10 Å, +13.4; half at 3.59 Å, none at 4.36 Å, half at 4.86 Å and all at 6.10 Å, +47; half at 3.59 Å, none at 4.36 Å, half at 4.86 Å and none at 6.10 Å, +51; all at 3.59 Å, none at 4.36 Å, all at 4.86 Å and none at 6.10 Å, +88. With each relaxed and with the full k-points, the best other state lies 11.9 meV per Fe or Ni atom higher. The list leaves out further states, from +79 up."], "run_times": {"this_calculation": ["The learned potential PET-OMat, finite-difference Hessian to precondition DFT's relaxation, 4 runs: from 9 s (10 atoms) to 15 s (20 atoms) on 4 vCPUs (AMD EPYC), summing to 48 s."]}}], "notes_on_the_results": {"notes": ["The formation energy is relative to ferromagnetic bcc Fe, ferromagnetic fcc Ni, fcc Pd (ferromagnetic in r²SCAN, unlike the real metal; the moments lower that metal by about 10 meV per Pd atom) and fcc Pt."]}, "run_times": {"relaxation_and_ground_state": ["The learned potential PET-OMat, first guess at the structure, which DFT may not use (10 atoms): 10 s on 4 vCPUs (AMD EPYC).", "Our DFT code, r²SCAN single point, 2 runs (10 atoms): 23 s (252 k-points, light settings) and 35 s (80 k-points, spin-polarised) on 4 vCPUs (Intel Xeon).", "Our DFT code, r²SCAN single point, 23 runs (spin-polarised): from 7 s (10 atoms, 252 k-points, light settings) to 2.2 min (20 atoms, 144 k-points, light settings) on 16 vCPUs, summing to 13 min.", "Our DFT code, r²SCAN relaxation, 3 runs (spin-polarised): from 40 s (10 atoms, 288 k-points, 5 steps) to 2.1 min (20 atoms, 144 k-points, 7 steps) on 16 vCPUs (Intel Xeon), summing to 3.9 min.", "Our DFT code, r²SCAN single point with band energies, 2 runs (10 atoms, 672 k-points, bands at 246 k-points, spin-polarised): 64 to 94 s each on 16 vCPUs (Intel Xeon).", "Our DFT code, r²SCAN single point with density of states (10 atoms, 150 k-points, 1,200-point k-mesh for the density of states, spin-polarised): 52 s on 16 vCPUs (Intel Xeon).", "Our DFT code, r²SCAN+SOC single point with density of states (10 atoms, 150 k-points, 1,200-point k-mesh for the density of states): 1.9 min on 16 vCPUs (Intel Xeon).", "Together these used 6.0 vCPU-hours."]}}